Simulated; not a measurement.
{"formula": "SrMgCuSn2", "space_group": "I-4m2", "property": "plasma frequency and Fermi velocity", "method": {"name": "r²SCAN", "program": "The DFT code and BoltzTraP2 26.3.1", "known_error": "In our tests on 28 metals, its plasma frequencies missed the measured ones by 13% in the median and were mostly too high, most of all in the magnets Fe and FeSn, at 1.7 and 2.6 times the measured."}, "notes": ["BoltzTraP2 interpolated the bands from 153 irreducible k-points. The sums over the Fermi surface are at 300 K, without spin–orbit coupling. The plasma frequency is Drude's, unscreened. All electrons are taken to have one mean free path λ, which isn't calculated. Correlations that make electrons heavier are left out."], "structure": {"cell": {"a": 4.559, "c": 12.02}, "sites": [["Sr", "2a", 0, 0, 0], ["Mg", "2c", 0, 0.5, 0.25], ["Cu", "2d", 0, 0.5, 0.75], ["Sn", "4e", 0, 0, 0.3812]], "relaxed_in": "r²SCAN", "starting_structure": "a calculated one from the Alexandria database"}, "values": {"plasma_frequency_eV": 4.22, "rms_fermi_velocity_1e5_m_per_s": 8.8, "resistivity_times_mean_free_path_1e-16_ohm_m2": 24.6, "lowest_plasma_frequency_eV": 3.39, "highest_plasma_frequency_eV": 4.58, "resistivity_times_mean_free_path_along_best_axis_1e-16_ohm_m2": 21.4, "resistivity_times_mean_free_path_along_worst_axis_1e-16_ohm_m2": 34.9}, "ground_state": {"method": "r²SCAN", "program": "dft", "energy_above_hull_meV_per_atom": 47, "magnetic_order": "none"}, "notes_on_the_results": {"notes": ["The plasma frequency is 4.58 eV in the ab plane and 3.39 along c, with a root mean square of 4.22. On their own k-mesh, these sums have 0.22 states per eV and atom at the Fermi level.", "The resistivity times λ is 21.4 × 10⁻¹⁶ Ω m² in the ab plane and 34.9 along c, with a harmonic mean of 24.6."]}, "run_times": {"this_property": ["r²SCAN single point with band energies, 3 runs (5 atoms, 400 k-points): from 15 s (bands at 65 k-points) to 27 s (bands at 320 k-points) on 4 vCPUs (AMD EPYC), summing to 65 s.", "BoltzTraP2, band interpolation and Boltzmann transport, 2 runs (5 atoms, 3 bands): 10 s (153 irreducible k-points) and 11 s (65 irreducible k-points) on 4 vCPUs (AMD EPYC).", "Together these used 5.7 vCPU-minutes."]}}